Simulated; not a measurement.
{"material": "Hf0.5Zr0.5O2 with Sr on 6.25% of the cation sites and Ta on 12.5% of the cation sites, stress-free", "series": ["Hf0.5Zr0.5O2 with 2 X on cation sites and 4 Ta on cation sites, in a cell of 32 formula units, stress-free: the element X changes", "Hf0.5Zr0.5O2 with n Sr on cation sites and 2n Ta on cation sites, in a cell of 32 formula units, stress-free: the number n changes", "Fluorite oxides with 2 Sr on cation sites and 4 Ta on cation sites, in a cell of 32 formula units, stress-free: the host changes"], "method": "Plane-wave PAW DFT in our DFT code, with static nuclei, in a neutral periodic cell of 32 formula units, Hf13Zr13Ta4Sr2O64. Structures were searched with the learned potential PET-MAD, which also proposed the steps, and relaxed on r²SCAN+rVV10's forces at the k-point (¼, ¼, ¼). Values in r²SCAN, PBEsol and LDA are each relaxed again in that functional, on its own lattice, and HSE06's are single points on the r²SCAN+rVV10 structures. Energies, gaps and charges are taken on four k-points that include Γ, after a search for lower electronic states, which also tries spin in the main method, and in the others if the gap is narrow. A gap is between the last filled and the first empty level there, a defect's included. The smooth cutoff is centred at 570 eV, or 510 eV in HSE06. The cell's edges are free and its angles held, but for the monoclinic phase's own. The polar phase's long axis is a, its polar and spacer layers alternate along b, and its polar axis is c. Space groups are those of the pure oxides. Each phase was tested for a plateau by relaxing its atoms further, towards 0.001 eV/Å, and then its cell if they moved, and any fall of over 0.5 meV per formula unit was kept. The cations are in one fixed quasi-random arrangement. Coordinations are Hoppe's effective ones, with their weighted bond lengths. The search for the tetragonal phase leans against forms in which Hf and Zr lose their eighth bond, and of two searches for a sevenfold phase, one that keeps it whole is preferred to one that half collapses. Two cells' levels are lined up by the mean electrostatic potential at their O atoms. There is no vibrational, surface or interface energy.", "known_errors": ["The checks against measurements give mean differences, for r²SCAN+rVV10 unless another method is named. Our marks were set beforehand. A value's is in brackets, and changes between compositions or stresses have to be within 50% of their size, with 80% going the right way.", "The polar phase's lattice constants, against measured ones of HfO2 with Ce, Y or Zr and of ZrO2: 0.6% off on 16 values (mark 1%). This met our marks.", "The HSE06 gap, against a film of Hf0.5Zr0.5O2: 6% too high on 1 value (mark 10%). This met our marks.", "The tetragonal phase's energy over the monoclinic's at 0 K, against the heats of that change in hot HfO2 and ZrO2: 28% too high on 2 values (mark 30%); the change is 98% off. This missed our marks.", "Whether the dopants with which one lab found a high remanent polarisation (Y, La, Sr, Ba, Nd, Sm and Er) favour polar over monoclinic HfO2, at 6.25%, more than those with a low one (Al, Ga, In, Mg, Co and Ni): 42 of 42 pairs go the right way. This met our marks. The order within either group wasn't tested.", "Which way HfO2's phases move with more Y, Sr, Ba, Mg or Ce, against experiment: 5 of 6 go the right way. This met our marks. The wrong one is Mg's.", "Other dopants weren't checked, nor the effects of vacancies or strain.", "VASP's r²SCAN+rVV10 differs by 6% on 23 energies (of 36 meV per formula unit on average).", "In undoped crystals, on 33 energies (of 47 meV per formula unit on average), the differences from the RPA are 6% for r²SCAN+rVV10, 33% for r²SCAN, 13% for PBEsol, 35% for LDA and 50% for HSE06.", "A doped cell's stress-free phases are searched twice, the second time harder. So a lower form may remain.", "Another quasi-random arrangement of the dopants changed 84 energies between phases by 24% on average, and 28 meV per formula unit at most."], "doubts": ["Some of these results are doubtful; see the notes after them."], "energy_over_the_polar_phase_meV_per_formula_unit": {"monoclinic (P2₁/c)": {"r²SCAN+rVV10": -48.5, "r²SCAN": -62.4, "PBEsol": -64.2, "LDA": -52.8, "HSE06": -72.2, "methods_agree_on_the_sign": "yes"}, "antipolar orthorhombic (Pbca)": {"r²SCAN+rVV10": -16.4, "r²SCAN": -10.5, "PBEsol": -12.7, "LDA": -15.3, "HSE06": -6.4, "methods_agree_on_the_sign": "yes"}, "tetragonal (P4₂/nmc)": {"r²SCAN+rVV10": 3.4, "r²SCAN": 7.2, "PBEsol": 3.7, "LDA": -4.5, "HSE06": 9.2, "methods_agree_on_the_sign": "no"}, "non-polar orthorhombic (Pbcn)": {"r²SCAN+rVV10": 42.1, "r²SCAN": 8.5, "PBEsol": 41.5, "HSE06": -10.4, "methods_agree_on_the_sign": "no among these, but there is no value in LDA"}}, "lowest_of_these": {"r²SCAN+rVV10": "monoclinic", "r²SCAN": "monoclinic", "PBEsol": "monoclinic", "LDA": "monoclinic", "HSE06": "monoclinic"}, "r²SCAN+rVV10_over_the_polar_phase_in_two_other_quasi_random_arrangements_searched_once_meV_per_formula_unit": [{"monoclinic": -33.6, "antipolar": -15.5, "tetragonal": 19.5}, {"monoclinic": -17.7, "antipolar": -16.7, "tetragonal": 14.9}], "changes": {"from": "Hf0.5Zr0.5O2, stress-free", "the monoclinic (P2₁/c) phase's energy over the polar phase's, in meV per formula unit": {"r²SCAN+rVV10": -9.6, "r²SCAN": -6.7, "PBEsol": -7.8, "LDA": -8.6, "HSE06": -6.6, "methods_agree_on_the_sign": "yes"}, "the antipolar orthorhombic (Pbca) phase's energy over the polar phase's, in meV per formula unit": {"r²SCAN+rVV10": 0.4, "r²SCAN": 2.5, "PBEsol": 1.3, "LDA": 0.6, "HSE06": 4.1, "methods_agree_on_the_sign": "too close to tell"}, "the tetragonal (P4₂/nmc) phase's energy over the polar phase's, in meV per formula unit": {"r²SCAN+rVV10": -50.5, "r²SCAN": -49.2, "PBEsol": -46.8, "LDA": -43.7, "HSE06": -45.0, "methods_agree_on_the_sign": "yes"}, "the non-polar orthorhombic (Pbcn) phase's energy over the polar phase's, in meV per formula unit": {"r²SCAN+rVV10": -46.2, "r²SCAN": -38.0, "PBEsol": -44.0, "HSE06": -29.9, "methods_agree_on_the_sign": "yes among these, but there is no value in LDA"}, "the polar phase's gap, in eV": {"r²SCAN+rVV10": -0.54, "r²SCAN": -0.52, "PBEsol": -0.48, "LDA": -0.52, "HSE06": -0.57, "methods_agree_on_the_sign": "yes"}, "the polar phase's last filled and first empty levels, in eV": {"HSE06": [0.09, -0.48]}}, "phases": {"polar orthorhombic (Pca2₁)": {"search": "PET-MAD relaxed 67 starts, of which 67 kept this phase, and r²SCAN+rVV10 refined 5.", "r²SCAN+rVV10": {"a_b_c_A": [5.264, 5.05, 5.104], "volume_per_cation_site_A3": 33.93, "by_element": {"Ta": {"coordination": 6.4, "bond_A": 2.04, "bader_charge_e": 3.03}, "Hf": {"coordination": 6.6, "bond_A": 2.129, "bader_charge_e": 2.73}, "Zr": {"coordination": 6.6, "bond_A": 2.142, "bader_charge_e": 2.69}, "Sr": {"coordination": 6.9, "bond_A": 2.394, "bader_charge_e": 1.59}, "O": {"coordination": 3.2, "bond_A": 2.125, "bader_charge_e": -1.34}}, "mean_anion_shifts_from_fluorite_A": {"tetragonal_along_a": 0.347, "polar_along_c": 0.257, "antipolar_along_c": 0.251}, "rms_shift_from_the_pure_phase_A": 0.16}, "r²SCAN": {"a_b_c_A": [5.285, 5.063, 5.118]}, "PBEsol": {"a_b_c_A": [5.255, 5.046, 5.098]}, "LDA": {"a_b_c_A": [5.205, 5.008, 5.057]}, "gap_eV": {"r²SCAN+rVV10": 4.04, "r²SCAN": 4.06, "PBEsol": 3.55, "LDA": 3.53, "HSE06": 5.15}}, "monoclinic (P2₁/c)": {"search": "PET-MAD relaxed 51 starts, of which 51 kept this phase, and r²SCAN+rVV10 refined 2.", "r²SCAN+rVV10": {"a_b_c_A": [5.278, 5.128, 5.217], "angles_deg": [90.0, 90.0, 99.0], "volume_per_cation_site_A3": 34.87, "by_element": {"Ta": {"coordination": 6.3, "bond_A": 2.035, "bader_charge_e": 3.02}, "Hf": {"coordination": 6.6, "bond_A": 2.127, "bader_charge_e": 2.72}, "Zr": {"coordination": 6.7, "bond_A": 2.14, "bader_charge_e": 2.68}, "Sr": {"coordination": 6.8, "bond_A": 2.378, "bader_charge_e": 1.58}, "O": {"coordination": 3.3, "bond_A": 2.124, "bader_charge_e": -1.34}}}, "r²SCAN": {"a_b_c_A": [5.319, 5.153, 5.215], "angles_deg": [90.0, 90.0, 99.2]}, "PBEsol": {"a_b_c_A": [5.286, 5.131, 5.206], "angles_deg": [90.0, 90.0, 99.4]}, "LDA": {"a_b_c_A": [5.227, 5.084, 5.172], "angles_deg": [90.0, 90.0, 99.3]}, "gap_eV": {"r²SCAN+rVV10": 3.98, "r²SCAN": 3.99, "PBEsol": 3.49, "LDA": 3.46, "HSE06": 5.1}, "last_filled_and_first_empty_levels'_shifts_from_the_polar_phase_eV": {"HSE06": [-0.01, -0.06]}}, "antipolar orthorhombic (Pbca)": {"search": "PET-MAD relaxed 51 starts, of which 51 kept this phase, and r²SCAN+rVV10 refined 2.", "r²SCAN+rVV10": {"a_b_c_A": [5.254, 5.026, 5.081], "volume_per_cation_site_A3": 33.55, "by_element": {"Ta": {"coordination": 6.5, "bond_A": 2.044, "bader_charge_e": 3.03}, "Hf": {"coordination": 6.8, "bond_A": 2.135, "bader_charge_e": 2.73}, "Zr": {"coordination": 6.7, "bond_A": 2.146, "bader_charge_e": 2.69}, "Sr": {"coordination": 6.8, "bond_A": 2.391, "bader_charge_e": 1.58}, "O": {"coordination": 3.3, "bond_A": 2.127, "bader_charge_e": -1.34}}}, "r²SCAN": {"a_b_c_A": [5.264, 5.042, 5.098]}, "PBEsol": {"a_b_c_A": [5.247, 5.022, 5.076]}, "LDA": {"a_b_c_A": [5.208, 4.982, 5.03]}, "gap_eV": {"r²SCAN+rVV10": 3.55, "r²SCAN": 3.56, "PBEsol": 3.1, "LDA": 3.06, "HSE06": 4.64}, "last_filled_and_first_empty_levels'_shifts_from_the_polar_phase_eV": {"HSE06": [0.36, -0.15]}}, "tetragonal (P4₂/nmc)": {"search": "PET-MAD relaxed 75 starts, of which 67 kept this phase, and r²SCAN+rVV10 refined 11.", "r²SCAN+rVV10": {"a_b_c_A": [5.152, 5.106, 5.122], "volume_per_cation_site_A3": 33.69, "by_element": {"Ta": {"coordination": 6.1, "bond_A": 2.014, "bader_charge_e": 3.03}, "Hf": {"coordination": 6.6, "bond_A": 2.13, "bader_charge_e": 2.73}, "Zr": {"coordination": 6.9, "bond_A": 2.163, "bader_charge_e": 2.7}, "Sr": {"coordination": 7.9, "bond_A": 2.445, "bader_charge_e": 1.59}, "O": {"coordination": 3.3, "bond_A": 2.132, "bader_charge_e": -1.34}}, "rms_shift_from_the_pure_phase_A": 0.4, "share_of_Hf_and_Zr_with_eight_bonds_of_those_that_vacancies_allow": 0.42}, "r²SCAN": {"a_b_c_A": [5.17, 5.117, 5.133]}, "PBEsol": {"a_b_c_A": [5.144, 5.099, 5.116]}, "LDA": {"a_b_c_A": [5.096, 5.059, 5.074]}, "gap_eV": {"r²SCAN+rVV10": 3.98, "r²SCAN": 4.0, "PBEsol": 3.49, "LDA": 3.46, "HSE06": 5.1}, "last_filled_and_first_empty_levels'_shifts_from_the_polar_phase_eV": {"HSE06": [0.1, 0.05]}}, "non-polar orthorhombic (Pbcn)": {"search": "PET-MAD relaxed 51 starts, of which 50 kept this phase, and r²SCAN+rVV10 refined 3.", "r²SCAN+rVV10": {"a_b_c_A": [5.619, 4.983, 5.195], "volume_per_cation_site_A3": 36.37, "by_element": {"Ta": {"coordination": 5.6, "bond_A": 1.984, "bader_charge_e": 3.04}, "Hf": {"coordination": 5.9, "bond_A": 2.092, "bader_charge_e": 2.73}, "Zr": {"coordination": 5.7, "bond_A": 2.091, "bader_charge_e": 2.69}, "Sr": {"coordination": 6.6, "bond_A": 2.435, "bader_charge_e": 1.61}, "O": {"coordination": 2.8, "bond_A": 2.077, "bader_charge_e": -1.34}}}, "r²SCAN": {"a_b_c_A": [5.71, 4.963, 5.236]}, "PBEsol": {"a_b_c_A": [5.627, 4.974, 5.193]}, "gap_eV": {"r²SCAN+rVV10": 4.22, "r²SCAN": 4.26, "PBEsol": 3.75, "HSE06": 5.34}, "last_filled_and_first_empty_levels'_shifts_from_the_polar_phase_eV": {"HSE06": [-0.19, -0.01]}}}, "r²SCAN+rVV10_structure_of_the_polar_phase": {"cell_A": [[10.528, 0.0, 0.0], [0.0, 10.101, 0.0], [0.0, 0.0, 10.209]], "fractional_positions": {"Ta": "0.0173 0.0111 0.0038; 0.5185 0.5109 0.4992; 0.4803 0.7405 0.7550; 0.7343 0.5150 0.2436", "Hf": "0.0159 0.0076 0.4985; 0.9788 0.2426 0.7491; 0.0175 0.5068 0.5006; 0.9866 0.7404 0.2497; 0.2608 0.2372 0.5034; 0.2639 0.7422 0.5001; 0.4823 0.2387 0.7387; 0.4980 0.4974 0.0017; 0.4883 0.7474 0.2543; 0.7336 0.0073 0.7518; 0.7629 0.2430 0.9951; 0.7654 0.2381 0.4983; 0.7647 0.7479 0.0029", "Zr": "0.9863 0.2457 0.2518; 0.0132 0.5086 0.9980; 0.9861 0.7383 0.7475; 0.2387 0.0132 0.2489; 0.2328 0.0056 0.7503; 0.2722 0.2433 0.9937; 0.2336 0.4997 0.7521; 0.2617 0.7436 0.0065; 0.5148 0.0120 0.0001; 0.5143 0.0088 0.4960; 0.7372 0.0064 0.2513; 0.7313 0.5059 0.7532; 0.7679 0.7409 0.5011", "Sr": "0.2447 0.5036 0.2513; 0.4961 0.2506 0.2523", "O": "0.1370 0.1473 0.1216; 0.1140 0.1424 0.3746; 0.1306 0.1417 0.6274; 0.1021 0.1344 0.8755; 0.0565 0.4016 0.1637; 0.1679 0.3963 0.4439; 0.0580 0.4099 0.6820; 0.1710 0.4038 0.9199; 0.1179 0.6587 0.1176; 0.1105 0.6526 0.3842; 0.1388 0.6385 0.6266; 0.1112 0.6447 0.8736; 0.0636 0.9176 0.1729; 0.1806 0.9091 0.4329; 0.0678 0.9052 0.6773; 0.1817 0.9174 0.9375; 0.3748 0.0956 0.1148; 0.3619 0.1071 0.3809; 0.3821 0.0979 0.6247; 0.3662 0.1104 0.8675; 0.3563 0.3682 0.1108; 0.4225 0.3616 0.4510; 0.3084 0.3313 0.6768; 0.4267 0.3551 0.8875; 0.4012 0.6330 0.1159; 0.3845 0.6137 0.3937; 0.3962 0.6050 0.6337; 0.3559 0.6137 0.8747; 0.3127 0.8390 0.1884; 0.4281 0.8466 0.4296; 0.3164 0.8323 0.6843; 0.4314 0.8457 0.9152; 0.6500 0.1319 0.1159; 0.6310 0.1328 0.3863; 0.6332 0.1360 0.6279; 0.6130 0.1479 0.8729; 0.5817 0.4429 0.1739; 0.6750 0.4098 0.4198; 0.5680 0.4075 0.6620; 0.6735 0.4100 0.9273; 0.6487 0.6631 0.1368; 0.6191 0.6360 0.3763; 0.6309 0.6430 0.6263; 0.6004 0.6457 0.8746; 0.5648 0.9128 0.1786; 0.6765 0.8957 0.4227; 0.5631 0.8945 0.6835; 0.6825 0.9079 0.9255; 0.8950 0.1135 0.1180; 0.8694 0.1037 0.3741; 0.8822 0.1057 0.6241; 0.8622 0.1036 0.8763; 0.8069 0.3477 0.1817; 0.9231 0.3429 0.4288; 0.8095 0.3378 0.6789; 0.9214 0.3454 0.9205; 0.8772 0.6007 0.1292; 0.8629 0.6051 0.3717; 0.8841 0.6044 0.6258; 0.8581 0.6174 0.8768; 0.8249 0.8452 0.1745; 0.9299 0.8430 0.4273; 0.8166 0.8421 0.6797; 0.9380 0.8551 0.9341"}}, "notes_on_the_results": {"doubts": ["The cell that is listed as tetragonal is so only on average. It has distorted with the cell's own period, and only 42% of the Hf and Zr that could have eight bonds keep them. An undistorted tetragonal phase would lie higher.", "In LDA, the Pbcn phase relaxed to a structure nearer to the tetragonal phase. It ended 0.40 Å rms from the pure tetragonal phase, with 4 atoms over 0.7 Å from its sites, and 18% of the way to the antipolar phase."]}, "run_times": ["one phase's search with PET-MAD, and its r²SCAN+rVV10 relaxations in our DFT code, 20 runs (96 atoms): 145 to 1,317 s each on 8 vCPUs (AMD EPYC, AMD EPYC 9755, Intel Xeon, Intel Xeon 6975P-C, Intel Xeon Platinum 8488C).", "tighter r²SCAN+rVV10 relaxations of the phases in our DFT code, 13 runs (96 atoms): 63 to 184 s each on 8 vCPUs (AMD EPYC 9755).", "r²SCAN+rVV10 single points in our DFT code, with a search for lower electronic states and Bader charges (96 atoms): 2,324 s on 8 vCPUs (AMD EPYC 9755).", "the phases, bands and saddle relaxed again in r²SCAN, in our DFT code, with steps from PET-MAD (96 atoms): 2,544 s on 8 vCPUs (AMD EPYC 9755).", "tighter r²SCAN relaxations of the phases in our DFT code (96 atoms): 384 s on 8 vCPUs (AMD EPYC 9755).", "r²SCAN single points in our DFT code, with a search for lower electronic states (96 atoms): 1,087 s on 8 vCPUs (AMD EPYC 9755).", "the phases, bands and saddle relaxed again in PBEsol, in our DFT code, with steps from PET-MAD (96 atoms): 1,901 s on 8 vCPUs (AMD EPYC 9755).", "tighter PBEsol relaxations of the phases in our DFT code (96 atoms): 260 s on 8 vCPUs (AMD EPYC 9755).", "PBEsol single points in our DFT code, with a search for lower electronic states (96 atoms): 288 s on 8 vCPUs (AMD EPYC 9755).", "the phases, bands and saddle relaxed again in LDA, in our DFT code, with steps from PET-MAD (96 atoms): 3,654 s on 8 vCPUs (AMD EPYC 9755).", "tighter LDA relaxations of the phases in our DFT code (96 atoms): 206 s on 8 vCPUs (AMD EPYC 9755).", "LDA single points in our DFT code, with a search for lower electronic states (96 atoms): 237 s on 8 vCPUs (AMD EPYC 9755).", "HSE06 single points in our DFT code, with a search for lower electronic states, 2 runs (96 atoms): 80 to 121 s each on one H100.", "r²SCAN+rVV10 single points in our DFT code, with a search for lower electronic states, 3 runs (96 atoms): 213 to 324 s each on 8 vCPUs (AMD EPYC 9755)."]}